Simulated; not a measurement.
{"formula": "FeW(PO4)2", "space_group": "P2_1/m", "property": "Bader charges", "method": {"name": "r²SCAN+U (U = 2.5 eV on Fe and 3 eV on W), with Bader's analysis of the density", "program": "our DFT code", "known_error": "In our tests on over 100 crystals, our DFT code's and VASP's mean charges of an element differed by 0.01 e in the median, and by about 0.3 e at most, in perchlorates, where our DFT code's match a calculation with all the electrons."}, "notes": ["Sites are numbered by element in the order of the structure's list, and are given only where an element's atoms differ by 0.05 e or more.", "A Bader charge is not an oxidation state: in a salt it's usually smaller, and in an alloy it also counts how the atoms share the space.", "Our own script averages the atoms' charges, and gives any maximum of the density on a bond between two like atoms of a non-metal or metalloid to those atoms.", "The values leave out spin–orbit coupling.", "The remaining notes are on the crystal's structure and ground state.", "The gap in r²SCAN+U may be too narrow, but a U on Mo or W can also open a gap in a crystal that is really a metal.", "The magnetic orders were compared without spin–orbit coupling, which is strong on W, and can change which is lowest.", "r²SCAN+U can choose the wrong magnetic order, or give one to a crystal that really has none."], "caution": "The crystal's structure or ground state is in some doubt; see the notes after the results.", "structure": {"cell": {"a": 4.902, "b": 5.916, "c": 9.954, "beta": 92.96}, "sites": [["Fe", "2e", 0.0671, 0.25, 0.2253], ["W", "2e", 0.4234, 0.25, 0.7203], ["P", "2e", 0.6093, 0.25, 0.4151], ["P", "2e", 0.8638, 0.25, 0.9089], ["O", "2e", 0.1603, 0.25, 0.8732], ["O", "2e", 0.304, 0.25, 0.3924], ["O", "2e", 0.6943, 0.25, 0.5638], ["O", "2e", 0.8385, 0.25, 0.0582], ["O", "4f", 0.2562, 0.5441, 0.6583], ["O", "4f", 0.2992, 0.5519, 0.1642]], "relaxed_in": "r²SCAN+U (U = 2.5 eV on Fe and 3 eV on W)", "starting_structure": "a calculated one from the Materials Project"}, "values": {"mean_charges_e": {"Fe": 1.55, "W": 2.6, "P": 3.87, "O": -1.49}, "charges_of_unlike_sites_e": {"O1": -1.5, "O2": -1.53, "O3": -1.5, "O4": -1.52, "O5": -1.46, "O6": -1.47}, "mean_basin_volumes_Å3": {"Fe": 10.3, "W": 11.6, "P": 2.8, "O": 14.6}}, "ground_state": {"method": "r²SCAN+U", "program": "our DFT code", "energy_above_hull_meV_per_atom": 54, "magnetic_order": "antiferromagnetic"}, "notes_on_the_results": {"notes": ["The remaining notes are on the crystal's structure and ground state.", "The lowest calculated mixture of competing phases rests on the fitted energy of W, with which that metal's compounds are usually off by 0.1 eV for each of its atoms, and seldom by over 0.3. Alloys and other metal-rich compounds of W are left out in r²SCAN+U, and one of them might lower the mixture."]}, "run_times": {"this_property": ["Our DFT code, r²SCAN+U single point with Bader charges (24 atoms, 140 k-points, spin-polarised): 60 s on 16 vCPUs (AMD EPYC)."]}}